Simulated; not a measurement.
{"formula": "Eu2GeSe4", "space_group": "P2_1", "property": "magnetic ground state among collinear orders", "method": {"name": "r²SCAN+rVV10", "program": "dft", "known_error": "On compounds whose moments are Eu's in our tests, it told rightly whether a magnet has a net moment or is an antiferromagnet in 40 of 65, gave a net moment to 25 of the 51 antiferromagnets, and gave moments to all 6 that have no magnetic order. Its competing phases and elements may have used one too. Put on one zero, their energies agreed within 0.13 meV per atom in nine of ten, but about one magnetic run in fifty ended in another state."}, "notes": ["The moments are spins alone, and a site's is that within a sphere whose radius is about 0.4 of its atom's shortest bond.", "A label such as Eu1 counts that element's sites, in the structure's order.", "A real form can lie above another if it is made at high pressure or temperature. DFT can also misrank two forms, as r²SCAN puts rutile above anatase, and hcp Co above bcc.", "r²SCAN can make the volume of a compound of divalent Eu 5% too small.", "r²SCAN puts europium's filled 4f states too high, so the real gap may be much wider than r²SCAN's."], "caution": "Some of these results are doubtful; see the notes after them.", "structure": {"cell": {"a": 6.881, "b": 7.07, "c": 8.227, "beta": 107.81}, "sites": [["Eu", "2a", 0.2247, 0, 0.0562], ["Eu", "2a", 0.2501, 0.9863, 0.5626], ["Ge", "2a", 0.2338, 0.5304, 0.8065], ["Se", "2a", 0.0206, 0.2693, 0.2623], ["Se", "2a", 0.0231, 0.259, 0.7508], ["Se", "2a", 0.4217, 0.5848, 0.0953], ["Se", "2a", 0.4254, 0.5686, 0.6135]], "relaxed_in": "r²SCAN+rVV10", "starting_structure": "a measured one from the Crystallography Open Database"}, "values": {"magnetic_order": "ferromagnetic", "kind_of_order_is_decided_in_this_method": true, "net_moment_μB_per_formula_unit": 14.0, "magnetisation_T": 0.86, "site_moments_μB": {"Eu1": 6.84, "Eu2": 6.86, "Se1": -0.03}, "list_of_orders": [{"order": "parallel spins", "energy_meV_per_magnetic_atom": 0}, {"order": "spins opposed in none of the Eu1–Eu2 pairs at 4.12 Å, all of the Eu1–Eu1 pairs at 4.60 Å, none of the Eu2–Eu2 pairs at 5.25 Å, all of the Eu1–Eu2 pairs at 6.18 Å, all at 6.21 Å and all at 6.29 Å", "energy_meV_per_magnetic_atom": 1.1}, {"order": "spins opposed in none of the Eu1–Eu2 pairs at 4.12 Å, all of the Eu1–Eu1 pairs at 4.60 Å, all of the Eu2–Eu2 pairs at 5.25 Å, all of the Eu1–Eu2 pairs at 6.18 Å, all at 6.21 Å and all at 6.29 Å", "energy_meV_per_magnetic_atom": 1.5}]}, "ground_state": {"method": "r²SCAN+rVV10", "program": "dft", "energy_above_hull_meV_per_atom": 23}, "notes_on_the_results": {"notes": ["By their coarse meshes of k-points, the list's energies can be several meV off.", "Another structure of this formula, one built by analogy with a form of Sr₂GeSe₄, in space group Ama2, lies 10 meV per atom below the crystal.", "The pairs that Se bridges at over 140° are Eu–Se–Eu at 6.18 to 6.32 Å (169 to 175°).", "This is the lowest state found from 18 collinear starts. The list's distances and energies, per Eu, are from rougher runs with fewer k-points, on the structure relaxed from parallel spins. With the full k-points, and relaxed only where that promised a gain, the best other state lies 1.1 meV per Eu higher. The list leaves out further states, from +3.2 up."]}}